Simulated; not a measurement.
{"formula": "Li2ErTmS4", "space_group": "P2/m", "property": "band gap", "method": {"name": "HSE06, without phonons or spin–orbit coupling", "program": "our DFT code", "known_error": "In our tests on six semiconductors with 4f electrons in the core, HSE06's gap was narrower than the measured one, mostly an edge of absorption, by 0.35 eV on average and by up to 0.6."}, "notes": ["HSE06's band edges were sought on its k-mesh, at points where the ground state's bands lie at or near their edges, and where its own levels pointed to a narrower gap. So a place that symmetry doesn't fix is usually taken from those bands, and is only rough.", "Real 4f levels can lie within the gap, and absorb light below it.", "Coordinates of k are in the reciprocal axes of the conventional cell.", "The remaining notes are on the crystal's structure and ground state.", "Er and Tm are calculated as trivalent, with their 4f electrons held in the core, so those moments and levels are left out. Their PAW files are pslibrary's, regenerated with an added f projector that was set by agreement with VASP.", "Tm's empty 4f level may really lie below the conduction band, and narrow the gap."], "values": {"band_gap_eV": 2.94, "gap_type": "indirect, but nearly direct", "valence_top_at": "near k = (0.07, 0.05, −0.15)", "conduction_bottom_at": "zone-boundary point k = (0.5, 0.5, −0.5)", "least_direct_gap_eV": 2.96, "least_direct_gap_at": "Γ"}, "structure": {"cell": {"a": 6.543, "b": 3.855, "c": 6.677, "beta": 109.89}, "sites": [["Li", "1a", 0, 0, 0], ["Li", "1f", 0, 0.5, 0.5], ["Er", "1e", 0.5, 0.5, 0], ["Tm", "1g", 0.5, 0, 0.5], ["S", "2m", 0.2525, 0, 0.7497], ["S", "2n", 0.253, 0.5, 0.2521]], "relaxed_in": "r²SCAN", "starting_structure": "a calculated one from the Alexandria database"}, "ground_state": {"method": "r²SCAN", "program": "our DFT code", "energy_above_hull_meV_per_atom": 0, "band_gap_eV": 2.43, "magnetic_order_without_4f_moments": "none"}, "run_times": {"this_property": ["Our DFT code, HSE06 single point with band energies (8 atoms, 54 k-points, bands at 3 k-points): 90 s on 16 vCPUs (Intel Xeon)."]}}